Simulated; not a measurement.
{"formula": "MgV4S8", "space_group": "F-43m", "property": "relaxed structure and formation energy", "method": {"name": "r²SCAN", "program": "dft", "known_error": "On compounds other than oxides and halides in our tests, it missed measured formation enthalpies by 0.06 eV per atom and volumes by 1.6% on average. Its competing phases and elements may have used any of our builds. Put on one zero, their energies agreed within 0.13 meV per atom in nine of ten, but about one magnetic run in fifty ended in another state."}, "notes": ["A learned potential took the relaxation's first steps, and DFT finished it. No distortion of lower symmetry was looked for, except any that an order of spins or orbitals brings, so the crystal may be unstable against one.", "The hull is built from a list of measured and predicted phases of these elements, in the same method. Most of those were relaxed by a learned potential and then loosely by DFT, which in a few left the potential's cell as it was.", "In our tests the cohesive energies of 22 transition metals missed by 0.4 eV per atom on average, and a compound carries its elements' errors in proportion.", "A label such as S1 counts that element's sites, in the structure's order.", "The formation energy is relative to hcp Mg, bcc V and orthorhombic S₈.", "The relaxed crystal is itself among the listed phases, one from the Materials Project.", "r²SCAN can choose the wrong magnetic order, or give one to a crystal that really has none."], "caution": "Some of these results are doubtful; see the notes after them.", "values": {"formation_energy_eV_per_atom": -1.21, "energy_above_hull_meV_per_atom": 11, "cohesive_energy_eV_per_atom": 4.6, "band_gap_eV": 0.73, "gap_is_direct": false, "least_direct_gap_eV": 0.87, "density_g_per_cm3": 3.35, "volume_Å3_per_atom": 18.48, "magnetic_order": "ferromagnetic", "kind_of_order_is_decided_in_this_method": true, "net_moment_μB_per_formula_unit": 6.0, "dimensions_of_bonding": 3, "is_polar": false, "nearest_neighbours_Å": {"V–S": 2.33, "Mg–S": 2.37}, "neighbours": {"Mg": "4 S at 2.37 Å [MgS₄ tetrahedron]", "V": "6 S (3 at 2.33 and 3 at 2.50 Å) and 3 V at 3.11 Å [VS₆ octahedron, angles 77 to 96°]", "S1": "1 Mg at 2.37 Å and 3 V at 2.50 Å", "S2": "3 V at 2.33 Å"}, "lowest_mixture_of_other_formulas": [{"formula": "V5S8", "space_group": "C2/m", "share_of_atoms": 0.75, "formation_energy_eV_per_atom": -1.2, "structure_is_from": "the Materials Project"}, {"formula": "MgS", "space_group": "Fm-3m", "share_of_atoms": 0.154, "formation_energy_eV_per_atom": -1.677, "structure_is_from": "the Materials Project"}, {"formula": "VS4", "space_group": "C2/c", "share_of_atoms": 0.096, "formation_energy_eV_per_atom": -0.657, "structure_is_from": "the Materials Project"}], "energy_above_that_mixture_meV_per_atom": 11}, "structure": {"cell": {"a": 9.869}, "sites": [["Mg", "4a", 0, 0, 0], ["V", "16e", 0.3888, 0.3888, 0.3888], ["S", "16e", 0.1388, 0.1388, 0.1388], ["S", "16e", 0.6246, 0.6246, 0.6246]], "relaxed_in": "r²SCAN", "before_relaxation": {"source": "a calculated one from the Materials Project", "space_group": "F-43m", "cell": {"a": 9.878}, "sites": [["Mg", "4a", 0, 0, 0], ["V", "16e", 0.3897, 0.3897, 0.3897], ["S", "16e", 0.1398, 0.1398, 0.1398], ["S", "16e", 0.6256, 0.6256, 0.6256]]}}, "notes_on_the_results": {"notes": ["Through its 4 S, Mg shares corners with 12 V. Through its 6 S, V shares edges with 6 V, and corners with 3 Mg.", "Learned potentials relaxed some other structures of this formula and put them higher, and DFT didn't calculate them, so one may still be lower. The nearest is in space group R-3m, and is estimated to lie about 25 meV per atom higher.", "The band gap runs from the top of the valence bands at X in the majority spin to the bottom of the conduction bands at Γ in the other. The least direct gap within one spin lies at W.", "Without a U, the gap in r²SCAN of a compound with moments on an open d shell can be several times too narrow."]}, "run_times": {"relaxation_and_ground_state": ["The learned potential PET-OMat, first guess at the structure, which DFT may not use (13 atoms): 8 s on 4 vCPUs (Intel Xeon).", "r²SCAN single point, 6 runs (13 atoms): from 6 s (5×5×5 k-mesh, light settings) to 21 s (6×6×6 k-mesh, spin-polarised) on 4 vCPUs (AMD EPYC), summing to 73 s.", "r²SCAN single point, 3 runs (26 atoms, spin-polarised): from 7 s (54 k-points, light settings) to 15 s (108 k-points) on 16 vCPUs, summing to 31 s.", "r²SCAN relaxation, 2 runs (spin-polarised): 11 s (13 atoms, 5×5×5 k-mesh, 6 steps) and 24 s (26 atoms, 108 k-points, 4 steps) on 16 vCPUs (AMD EPYC).", "r²SCAN single point (13 atoms, 5×5×5 k-mesh, spin-polarised, light settings): 43 s on 4 vCPUs (AMD EPYC).", "r²SCAN single point, 2 runs (26 atoms, 54 k-points, spin-polarised, light settings): 17 to 24 s each on 16 vCPUs (AMD EPYC).", "r²SCAN single point with band energies (13 atoms, 6×6×6 k-mesh, bands at 29 k-points, spin-polarised): 11 s on 16 vCPUs (AMD EPYC).", "r²SCAN single point with band energies (13 atoms, 6×6×6 k-mesh, bands at 8 k-points, spin-polarised): 22 s on 4 vCPUs (AMD EPYC).", "Together these used 41 vCPU-minutes."]}}